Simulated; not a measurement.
{"title": "Selective deposition: binding and first reactions of SiH₂(NEt₂)₂ [bis(diethylamino)silane] on amorphous SiO₂ with 4.1 OH per nm²", "notation": "A star marks what is bound to the surface. NEt₂ is diethylamido.", "series": [{"series": "Selective deposition: SiH₂(NEt₂)₂ [bis(diethylamino)silane] on each surface", "what_changes": "the surface"}, {"series": "Selective deposition: each precursor on amorphous SiO₂ with 4.1 OH per nm²", "what_changes": "the precursor"}], "method": {"slab": "The slab was cut from a glass that the learned potential PET-MAD-S 1.6 quenched from the melt, and that r²SCAN+rVV10 relaxed to zero stress. Its lower part is held, and the cut bonds there are capped with H or OH. That potential chose which silanols to condense, and annealed the top, and r²SCAN+rVV10 then chose among several forms. For this record DFT relaxed all but the 34 held atoms of the slab's 101 (Si₂₉H₁₂O₆₀), in a periodic cell of 12.05 by 12.04 Å at 91° (1.45 nm²) that is 32.5 Å high.", "dft": "Plane-wave PAW DFT, with a cutoff of 540 eV (around which the plane waves fade out), the Γ point alone, Gaussian smearing of 0.01 eV and a dipole correction. Each gas is one molecule in a box, at the same cutoff. Structures were converged on r²SCAN+rVV10's own forces, to 0.03 eV/Å unless a doubt says otherwise, by our optimiser, in which a learned potential only chooses the next point. Each energy is then a single point with a search for lower electronic states, magnetic ones included. The values in HSE06-D3(BJ), optB88-vdW, rev-vdW-DF2 and ωB97M-V are such single points on r²SCAN+rVV10's structures, and not those methods' own minima or saddles.", "search_for_poses": "Poses of the whole molecule were proposed by the learned potential PET-MAD-S 1.6.0 and another learned potential, from 240 starts and by brief heating. DFT relaxed 7 of the lowest. The bound state is the lowest that stayed whole, of those and of the reactions' own starts, and a lower one may exist.", "search_for_reactions": "The sorts of reaction were chosen by rule, from the molecule's groups and the face's sites. Each was searched with the potential PET-MAD (PET-MAD-S 1.6, learned from r²SCAN without spin), with D3(BJ) added, from many docked starts at a few sites of each kind and from the lowest poses, by climbing from half-made bonds and by driving them. A second search with a learned potential proposed further paths. DFT followed the likeliest paths of the likeliest sorts, going by their tops and by how firmly their products are held. A product is its own path's, and a lower one may lie at another site. A saddle has a negative curvature in DFT, and was followed down on both sides. No barrier was searched for between the gas, the bound state and a path's own start. A lower path, or another reaction altogether, may exist.", "warnings": "The optimiser's points go through the program's interface for dynamics, which can warn of a trajectory's energy whenever the search jumps to an unrelated structure. A real change of electronic state at a given structure shows against its single point, and is then listed as a doubt.", "states": "All of these are r²SCAN+rVV10's, unless a key names another method. An atom's number is its place in the cell, and a bonded neighbour is any atom within about 1.3 times the sum of the covalent radii, which at a saddle can be a mere contact. Energies count from the surface before the step, with any arriving gas far away. An imaginary wavenumber is from DFT's curvature along a direction that the optimiser's model gave, so its size is a lower limit. A slab's gap and edges are those of the whole thin slab at its k-points, surface states and underside included, so they aren't the material's own. Where a molecule has no bound empty level, its LUMO is a state of its box. The dipole is the whole cell's, and is positive where its positive end is on top. Lists of vibrations hold the other atoms still, and so can give a smaller imaginary one. Positions are those of the molecule and the atoms that hold it, with the vacuum along +z."}, "known_errors": ["This method's transition states missed our check against measurements: r²SCAN+rVV10 put 18 of 19, mostly of small molecules on silicon and metals, lower against the gas than experiments do, and was off by 0.38 eV on average (76% of their mean size, or 3.7 decades in a rate at 250 °C), and rev-vdW-DF2 by 0.30 eV (59%). A second check judged r²SCAN+rVV10's mean errors by pass marks that we fixed beforehand. Its measurements are mostly of small molecules, and its desorptions mostly of weakly bound ones, near 200 K. The 55 free-energy barriers to desorption from metals were 22% off, mostly too high, which passes, but is no better than guessing one value for all (rev-vdW-DF2 was 30% off, mostly too low, and misses). Without Au and Ag r²SCAN+rVV10's error is 32%, which would miss. The 31 on bare oxides and graphite were 18% off, which passes (rev-vdW-DF2 was 29% off, and misses). The 20 prefactors of desorption were 1.5 decades off, mostly too high, which only just passes, but is no better than guessing one value for all. The 16 free-energy barriers to a first reaction on metals were 26% off, mostly too low, which misses (rev-vdW-DF2 was 26% off, mostly too low, and misses). The 14 free-energy barriers to a layer's decomposition on metals were 51% off, mostly too high, which misses, and is no better than guessing one value for all (rev-vdW-DF2 was 50% off, and misses). The worst was four times too high, in a perfect layer that left its fragments no free site, and 3 more layers gave no value. The 10 chances that a precursor reacts at a collision were 4.2 decades off, too high in 8, which misses, and is no better than guessing one value for all (rev-vdW-DF2 was 4.0 decades off, too high in 8, and misses). About half of those references are our estimates from the dose that saturates a face, whereas the calculation is for its best site. The 12 chances that H₂ or CH₄ reacts at a collision with a metal were 1.6 decades off, too high in 12, which passes (rev-vdW-DF2 was 1.0 decades off, too high in 10, and passes). The 43 full layers' densities were 27% off, which misses. On metals the outcome was right for 42 of 43 molecules that react on heating, and 18 of 27 that leave whole, which misses. Another 5 of its slowest cases hadn't ended. No rate was checked for a precursor of Mo, Ru or Hf, on a native oxide, or for any precursor on a layer.", "In r²SCAN+rVV10, 39 bound states moved by 0.02 eV on average (1% of the binding), and by 0.2 eV at most. The tops of 34 fastest reactions moved by 0.11 eV (11% of the barrier): four were lower by 0.1 to 0.5 eV, and three were higher, the worst by 0.8 and 1.2 eV. Once a slower reaction's top fell by 0.5 eV, which made it the fastest. Both searches share their potentials and their rules for sites, so they can miss the same path.", "Outside the rates, energies are electronic ones, extrapolated to no smearing, with no zero-point, thermal or entropy terms and no spin–orbit coupling. They hold for this slab and coverage, and the slab's size wasn't varied for this case.", "The face is one ideal slab, without steps, defects or impurities other than any that its description names, and it carries one such molecule in each cell.", "These are calculated steps on ideal slabs, and no forecast of whether or where a film grows, even where the methods agree. A rule that we built on such steps called 22 of 50 published cases of selective deposition rightly (44%), where always saying “no selectivity” gets 25.", "The SiO₂ slab isn't in its lowest form. The values here count from the slab as it was prepared, unless they say otherwise."], "doubts": ["This is one patch of 1.5 nm² of one glass, whose sites differ from each other and from other patches'. It has strained small rings, and hollows about 5 Å deep."], "binding": {"reference": "The binding counts from another form of the surface, 0.02 eV below the prepared one in r²SCAN+rVV10, which was met in this search, so that the surface's own rearrangement isn't taken for binding. “The surface alone” below is that form, whose levels and dipole can differ from the prepared one's.", "value": {"quantity": "adsorption energy, which is negative where it binds. With its sign turned it's the barrier to desorption, if none lies in the way of adsorption", "eV": {"r²SCAN+rVV10": -1.17, "HSE06-D3(BJ)": -1.25, "optB88-vdW": -1.46, "rev-vdW-DF2": -1.11, "ωB97M-V": -1.16}, "agreement": "The slab's 5 methods with dispersion agree on the sign, and span 0.35 eV, or 30% of r²SCAN+rVV10's value."}, "relaxed_poses_above_the_lowest_in_r²SCAN+rVV10_eV": "0.00, 0.02, 0.02, 0.04, 0.13, 0.22, 0.26. These are the relaxations' own energies, before any search for a lower magnetic state.", "held_by": "1 hydrogen bond between its N and the face's H", "shortest_distances_Å": {"its N to the face's H": 1.64}, "its_most_stretched_bond": "Si–N, by 3%", "states": {"the surface alone": {"bonded_neighbours_Å": {"H99": "O98 0.96"}, "bader_charges_e": {"H99": 0.63}, "gap_eV": {"r²SCAN+rVV10": 6.2, "HSE06-D3(BJ)": 7.33}, "band_edges_from_the_vacuum_eV": {"r²SCAN+rVV10": {"highest_filled": -7.94, "lowest_empty": -1.73}, "HSE06-D3(BJ)": {"highest_filled": -8.88, "lowest_empty": -1.54}}, "dipole_e_Å": -0.34}, "the free molecule": {"bonded_neighbours_Å": {"Si102": "H103 1.49, H104 1.49, N107 1.71, N122 1.71", "N122": "C121 1.45, C123 1.46, Si102 1.71"}, "bader_charges_e": {"Si102": 3.02, "N122": -1.55}, "homo_lumo_gap_eV": {"r²SCAN+rVV10": 4.79, "HSE06-D3(BJ)": 5.15}}, "the bound molecule": {"bonded_neighbours_Å": {"H99": "O98 1.04", "Si102": "H104 1.48, H103 1.49, N107 1.70, N122 1.77", "N122": "C123 1.48, C121 1.48, Si102 1.77"}, "bader_charges_e": {"H99": 0.62, "Si102": 3.0, "N122": -1.49, "sum over the atoms from the gas": 0.12}, "gap_eV": {"r²SCAN+rVV10": 3.67, "HSE06-D3(BJ)": 4.53}, "dipole_e_Å": -0.24}}, "vibrations": {"method": "r²SCAN+rVV10, harmonic, with imaginary wavenumbers written as negative", "moving_atoms": "C8H23N2Si", "zero_point_energy_less_the_reactants_eV": 0.05, "wavenumbers_per_cm": [3115, 3110, 3109, 3104, 3102, 3097, 3092, 3092, 3060, 3052, 3031, 3030, 3029, 3026, 3025, 3020, 3018, 2998, 2991, 2990, 2299, 2245, 2189, 1509, 1503, 1499, 1496, 1489, 1487, 1484, 1482, 1482, 1477, 1473, 1468, 1403, 1395, 1393, 1393, 1391, 1387, 1378, 1373, 1358, 1350, 1318, 1312, 1287, 1232, 1208, 1186, 1168, 1139, 1117, 1101, 1093, 1076, 1072, 1055, 1045, 1017, 948, 942, 925, 917, 916, 898, 819, 798, 792, 783, 781, 685, 652, 625, 502, 487, 423, 386, 344, 330, 307, 300, 288, 246, 237, 213, 193, 176, 138, 117, 110, 93, 76, 74, 68, 64, 60, 56, 36, 33, 27]}, "positions_Å": "O98 7.14 2.86 16.11; H99 6.15 3.08 16.32; Si102 4.91 5.22 16.62; H103 4.86 5.49 15.15; H104 6.25 5.37 17.21; C105 1.55 5.92 18.26; C106 2.51 6.47 17.21; N107 3.92 6.25 17.54; C108 4.47 7.18 18.52; C109 4.77 8.56 17.94; H110 1.67 4.84 18.36; H111 1.73 6.37 19.24; H112 0.52 6.13 17.97; H113 2.30 6.00 16.24; H114 2.33 7.54 17.07; H115 3.78 7.27 19.36; H116 5.39 6.75 18.92; H117 3.89 9.02 17.51; H118 5.53 8.48 17.15; H119 5.15 9.23 18.71; C120 2.26 2.87 15.88; C121 3.76 2.87 15.60; N122 4.59 3.48 16.66; C123 4.42 2.91 18.01; C124 4.69 1.41 18.07; H125 1.87 3.87 16.02; H126 2.01 2.27 16.76; H127 1.74 2.42 15.02; H128 4.10 1.84 15.44; H129 3.96 3.41 14.68; H130 5.11 3.43 18.67; H131 3.41 3.12 18.39; H132 3.98 0.84 17.46; H133 5.69 1.17 17.72; H134 4.58 1.06 19.10"}, "reactions": [{"sort": "exchange of its NEt₂ with the face's O–H", "equation": "O–H* + SiH₂(NEt₂)₂ → O–SiH₂(NEt₂)* + HNEt₂", "outcome": "A separate search of ours, for the same reaction on this slab, found a lower path, at the same site or an equivalent one. The top that is given is its highest saddle. That path's product lies at about -1.2 eV in r²SCAN+rVV10, but the products that are given are the first search's. Any doubts or notes on a saddle or a path are the first search's. The product has a lower form, which DFT relaxed from another start, and the way to it wasn't calculated.", "doubts": ["Some of these results are doubtful; see the notes after them."], "reference": "Its energies count from another form of the surface, 0.02 eV below the prepared one in r²SCAN+rVV10.", "values": [{"quantity": "barrier, from the bound molecule to the approximate top", "eV": {"r²SCAN+rVV10": 0.17, "HSE06-D3(BJ)": 0.27, "optB88-vdW": 0.25, "rev-vdW-DF2": 0.18, "ωB97M-V": 0.19}, "agreement": "The slab's 5 methods with dispersion span 0.10 eV, or 59% of r²SCAN+rVV10's value."}, {"quantity": "energy of the approximate top, from the reactants apart", "eV": {"r²SCAN+rVV10": -1.0, "HSE06-D3(BJ)": -0.98, "optB88-vdW": -1.21, "rev-vdW-DF2": -0.94, "ωB97M-V": -0.97}, "agreement": "The slab's 5 methods with dispersion agree on the sign, and span 0.27 eV, or 27% of r²SCAN+rVV10's value."}, {"quantity": "reaction energy with all the products on the surface, from the reactants apart", "eV": {"r²SCAN+rVV10": -1.38, "HSE06-D3(BJ)": -1.49, "optB88-vdW": -1.66, "rev-vdW-DF2": -1.27, "ωB97M-V": -1.48}, "agreement": "The slab's 5 methods with dispersion agree on the sign, and span 0.39 eV, or 28% of r²SCAN+rVV10's value."}, {"quantity": "reaction energy with the by-product in the gas, from the reactants apart", "eV": {"r²SCAN+rVV10": -0.92, "HSE06-D3(BJ)": -0.94, "optB88-vdW": -0.97, "rev-vdW-DF2": -0.85, "ωB97M-V": -0.92}, "agreement": "The slab's 5 methods with dispersion agree on the sign, and span 0.12 eV, or 13% of r²SCAN+rVV10's value."}, {"quantity": "the same, with the product in its settled form", "eV": {"r²SCAN+rVV10": -1.19, "HSE06-D3(BJ)": -1.25, "optB88-vdW": -1.37, "rev-vdW-DF2": -1.11, "ωB97M-V": -1.25}, "agreement": "The slab's 5 methods with dispersion agree on the sign, and span 0.26 eV, or 22% of r²SCAN+rVV10's value."}, {"quantity": "desorption energy of the by-product, which includes the surface's relaxation afterwards, with no barrier searched for", "eV": {"r²SCAN+rVV10": 0.46, "HSE06-D3(BJ)": 0.55, "optB88-vdW": 0.7, "rev-vdW-DF2": 0.42, "ωB97M-V": 0.56}, "agreement": "The slab's 5 methods with dispersion agree on the sign, and span 0.28 eV, or 61% of r²SCAN+rVV10's value."}], "notes": ["Where two minima follow each other on the path, the saddle between them wasn't located. They can differ in conformation or in bonding."], "states": [{"state": "the approximate top", "lengths_Å": {"H97–N107": 1.03, "Si102–O98": 2.29, "H99–O96": 1.08, "O96–H97": 1.93, "O98–H99": 1.36, "Si102–N107": 1.91}, "bonded_neighbours_Å": {"O96": "H99 1.08, Si72 1.61", "H97": "N107 1.03", "O98": "Si74 1.58", "H99": "O96 1.08", "Si102": "H104 1.47, H103 1.48, N122 1.72, N107 1.91", "N107": "H97 1.03, C106 1.49, C108 1.50, Si102 1.91"}, "bader_charges_e": {"O96": -1.54, "H97": 0.46, "O98": -1.57, "H99": 0.66, "Si102": 2.96, "N107": -1.3}, "gap_eV": {"r²SCAN+rVV10": 4.14, "HSE06-D3(BJ)": 4.97}, "dipole_e_Å": 0.45}, {"state": "the path's end", "is": "a minimum", "energy_eV": -1.38, "lengths_Å": {"H99–N122": 1.01, "Si102–O98": 1.69, "O98–H99": 2.47, "Si102–N122": 3.05}, "bonded_neighbours_Å": {"O98": "Si74 1.61, Si102 1.69", "H99": "N122 1.01", "Si102": "H104 1.47, H103 1.47, O98 1.69, N107 1.70", "N122": "H99 1.01, C123 1.47, C121 1.47"}, "bader_charges_e": {"O98": -1.68, "H99": 0.34, "Si102": 3.04, "N122": -1.03}, "gap_eV": {"r²SCAN+rVV10": 3.6, "HSE06-D3(BJ)": 4.52}, "dipole_e_Å": -0.39}, {"state": "the surface after the step", "is": "a minimum", "lengths_Å": {"Si102–O98": 1.68}, "bonded_neighbours_Å": {"O98": "Si74 1.61, Si102 1.68", "Si102": "H104 1.48, H103 1.48, O98 1.68, N107 1.69"}, "bader_charges_e": {"O98": -1.68, "Si102": 3.05}, "gap_eV": {"r²SCAN+rVV10": 4.14, "HSE06-D3(BJ)": 5.02}, "band_edges_from_the_vacuum_eV": {"r²SCAN+rVV10": {"highest_filled": -5.73, "lowest_empty": -1.6}, "HSE06-D3(BJ)": {"highest_filled": -6.41, "lowest_empty": -1.39}}, "dipole_e_Å": -0.24}, {"state": "the settled product", "bonded_neighbours_Å": {"O98": "Si74 1.61, Si102 1.69", "Si102": "H104 1.48, H103 1.48, N107 1.69, O98 1.69"}, "bader_charges_e": {"O98": -1.68, "Si102": 3.04}, "gap_eV": {"r²SCAN+rVV10": 3.85, "HSE06-D3(BJ)": 4.74}, "dipole_e_Å": -0.49}], "vibrations_at_its_top": {"method": "r²SCAN+rVV10, harmonic, with imaginary wavenumbers written as negative", "moving_atoms": "C8H24N2O3Si", "zero_point_energy_less_the_reactants_eV": 0.12, "wavenumbers_per_cm": [3246, 3134, 3127, 3120, 3114, 3112, 3104, 3101, 3098, 3090, 3083, 3074, 3051, 3044, 3041, 3034, 3034, 3031, 3005, 2974, 2958, 2280, 2224, 1858, 1517, 1514, 1505, 1499, 1497, 1493, 1491, 1487, 1485, 1482, 1476, 1472, 1470, 1424, 1408, 1401, 1400, 1396, 1392, 1392, 1366, 1358, 1331, 1326, 1313, 1308, 1228, 1215, 1199, 1193, 1156, 1139, 1133, 1103, 1093, 1075, 1065, 1057, 1052, 1022, 1010, 1003, 980, 936, 921, 912, 856, 827, 811, 802, 795, 789, 787, 763, 668, 661, 598, 522, 482, 438, 411, 386, 369, 362, 335, 327, 324, 320, 317, 292, 273, 250, 243, 228, 187, 183, 170, 146, 130, 124, 116, 107, 95, 85, 60, 56, 45, 35, 25, -47]}, "positions_Å": {"the approximate top": "Si72 8.26 6.38 14.72; Si74 7.41 1.92 14.86; O96 8.48 5.08 15.64; H97 7.25 5.02 17.13; O98 7.35 2.98 16.05; H99 7.98 4.12 15.69; Si102 5.29 3.77 16.66; H103 5.47 4.42 15.34; H104 5.31 2.40 17.18; C105 6.90 7.05 18.80; C106 5.88 6.13 18.16; N107 6.46 4.81 17.76; C108 7.05 4.02 18.89; C109 6.05 3.77 20.01; H110 7.25 6.68 19.76; H111 7.76 7.19 18.14; H112 6.45 8.02 18.95; H113 5.03 5.93 18.81; H114 5.51 6.58 17.24; H115 7.40 3.09 18.45; H116 7.92 4.56 19.26; H117 5.78 4.68 20.53; H118 6.50 3.09 20.73; H119 5.14 3.30 19.63; C120 2.35 6.30 17.46; C121 3.00 5.37 16.45; N122 3.66 4.20 17.04; C123 2.80 3.35 17.85; C124 1.61 2.79 17.09; H125 3.06 6.59 18.25; H126 1.49 5.83 17.94; H127 1.99 7.20 16.98; H128 2.23 5.04 15.73; H129 3.74 5.91 15.85; H130 3.41 2.52 18.22; H131 2.44 3.89 18.74; H132 0.92 3.57 16.77; H133 1.95 2.24 16.20; H134 1.06 2.09 17.73", "the surface after the step": "Si72 8.26 6.39 14.71; Si74 7.40 1.83 14.85; O96 8.52 5.04 15.56; H97 7.86 4.35 15.74; O98 7.24 2.80 16.13; Si102 6.95 2.49 17.76; H103 7.12 3.84 18.35; H104 5.58 1.96 17.86; C105 9.73 1.65 20.25; C106 9.38 1.80 18.78; N107 8.02 1.39 18.45; C108 7.68 -0.02 18.69; C109 8.61 -1.00 17.99; H110 9.03 2.20 20.87; H111 9.70 0.60 20.56; H112 10.73 2.02 20.44; H113 9.49 2.85 18.49; H114 10.10 1.24 18.16; H115 7.68 -0.22 19.77; H116 6.66 -0.18 18.35; H117 9.63 -0.95 18.38; H118 8.64 -0.81 16.92; H119 8.25 -2.02 18.14"}, "notes_on_the_results": {"doubts": ["Its top is a saddle that a separate search of ours found, and wasn't converged again here."]}}, {"sort": "exchange of its H with the face's O–H", "equation": "O–H* + SiH₂(NEt₂)₂ → O–SiH(NEt₂)₂* + H₂", "reacting_bonds": {"where_the_path's_search_began": "at an OH bonded to one Si, with that group's own hydrogen", "bonds_to_form": ["H93–H104", "Si102–O92"], "bonds_to_break": ["O92–H93", "Si102–H104"]}, "outcome": "One saddle was found on the path.", "reference": "Its energies count from the prepared surface, unlike the binding's. A barrier from the bound molecule, and the rates, take each state from its own form of the surface, and the plain difference of the two states' energies is 0.02 eV larger.", "values": [{"quantity": "barrier, from the bound molecule to the highest saddle", "eV": {"r²SCAN+rVV10": 1.37, "HSE06-D3(BJ)": 1.42, "optB88-vdW": 1.44, "rev-vdW-DF2": 1.36, "ωB97M-V": 1.5}, "agreement": "The slab's 5 methods with dispersion span 0.14 eV, or 10% of r²SCAN+rVV10's value."}, {"quantity": "energy of the highest saddle, from the reactants apart", "eV": {"r²SCAN+rVV10": 0.21, "HSE06-D3(BJ)": 0.17, "optB88-vdW": -0.02, "rev-vdW-DF2": 0.25, "ωB97M-V": 0.34}, "agreement": "The slab's 5 methods with dispersion lie on both sides of zero, and span 0.36 eV, or 171% of r²SCAN+rVV10's value."}, {"quantity": "reaction energy with all the products on the surface, from the reactants apart", "eV": {"r²SCAN+rVV10": -2.04, "HSE06-D3(BJ)": -2.04, "optB88-vdW": -2.3, "rev-vdW-DF2": -1.93, "ωB97M-V": -2.06}, "agreement": "The slab's 5 methods with dispersion agree on the sign, and span 0.37 eV, or 18% of r²SCAN+rVV10's value."}, {"quantity": "reaction energy with the by-product in the gas, from the reactants apart", "eV": {"r²SCAN+rVV10": -1.98, "HSE06-D3(BJ)": -1.96, "optB88-vdW": -2.22, "rev-vdW-DF2": -1.87, "ωB97M-V": -1.98}, "agreement": "The slab's 5 methods with dispersion agree on the sign, and span 0.35 eV, or 18% of r²SCAN+rVV10's value."}, {"quantity": "desorption energy of the by-product, which includes the surface's relaxation afterwards, with no barrier searched for", "eV": {"r²SCAN+rVV10": 0.06, "HSE06-D3(BJ)": 0.08, "optB88-vdW": 0.09, "rev-vdW-DF2": 0.06, "ωB97M-V": 0.08}, "agreement": "The slab's 5 methods with dispersion agree on the sign, and span 0.03 eV, about a value near zero."}], "states": [{"state": "the saddle", "is": "a saddle", "energy_eV": 0.21, "lengths_Å": {"H93–H104": 1.08, "Si102–O92": 1.93, "O92–H93": 1.15, "Si102–H104": 1.68}, "angles_deg": {"O92–H93–H104": 139, "Si102–H104–H93": 82, "H93–O92–Si102": 69, "H104–Si102–O92": 70}, "imaginary_wavenumber_per_cm": 1096, "bonded_neighbours_Å": {"O92": "H93 1.15, Si71 1.63, Si102 1.93", "H93": "O92 1.15, Si102 1.86", "Si102": "H103 1.49, H104 1.68, H93 1.86, N107 1.71, N122 1.79, O92 1.93", "H104": "Si102 1.68"}, "bader_charges_e": {"O92": -1.56, "H93": 0.51, "Si102": 3.08, "H104": -0.57}, "gap_eV": {"r²SCAN+rVV10": 3.73, "HSE06-D3(BJ)": 4.62}, "dipole_e_Å": -0.27}, {"state": "the path's end", "is": "a minimum", "energy_eV": -2.04, "lengths_Å": {"H93–H104": 0.74, "Si102–O92": 1.65, "O92–H93": 3.78, "Si102–H104": 4.58}, "bonded_neighbours_Å": {"O92": "Si71 1.61, Si102 1.65", "H93": "H104 0.74", "Si102": "H103 1.48, O92 1.65, N107 1.70, N122 1.77", "H104": "H93 0.74"}, "bader_charges_e": {"O92": -1.68, "H93": 0.02, "Si102": 3.14, "H104": -0.02}, "gap_eV": {"r²SCAN+rVV10": 3.88, "HSE06-D3(BJ)": 4.77}, "dipole_e_Å": -0.19}, {"state": "the surface after the step", "is": "a minimum", "lengths_Å": {"Si102–O92": 1.65}, "bonded_neighbours_Å": {"O92": "Si71 1.61, Si102 1.65", "Si102": "H103 1.48, O92 1.65, N107 1.70, N122 1.77"}, "bader_charges_e": {"O92": -1.68, "Si102": 3.14}, "gap_eV": {"r²SCAN+rVV10": 3.9, "HSE06-D3(BJ)": 4.79}, "band_edges_from_the_vacuum_eV": {"r²SCAN+rVV10": {"highest_filled": -5.4, "lowest_empty": -1.49}, "HSE06-D3(BJ)": {"highest_filled": -6.06, "lowest_empty": -1.27}}, "dipole_e_Å": -0.17}]}], "rates": {"about": "Rates are by transition-state theory, from each named method's energies on r²SCAN+rVV10's structures, with a value for each temperature. The spread is the range of the methods' logarithms. rev-vdW-DF2 and optB88-vdW are close kin, so their agreement shows little. Gases are ideal, with their translation, rigid rotation, symmetry number and spin. Calculated vibrations are r²SCAN+rVV10's harmonic ones, of the whole molecule and of the surface's light atoms that it engages. A small imaginary one counts as real, and any under 50 cm⁻¹ is raised to that. Estimated vibrations come from a rule of ours, which turns a gas's rigid motions into soft vibrations and is fitted to calculated ones, so their prefactors are only typical ones. On 919 calculated states, most of them outside that fit, it misses the free energy's thermal part by 12% on average (about 13-fold in a rate at 280 °C), and by far more with bulky ligands, so it's shifted to match a like calculated state where there is one. Every site is taken to cover 0.2 nm², to match the calculated one, to ignore its neighbours and to trap each molecule that strikes it while it's empty. Desorption follows from that by detailed balance. “At once” marks a constant over kT/h, about 10¹³ s⁻¹, where this theory fails and no spread is given. A reaction's rate is how fast an unreacted site is converted for good, if that were its only reaction. A product can fall back until its by-product leaves, or until a further step uses it up, which is assumed to take a second. Only the time that a site spends unreacted is counted, so a rate can exceed that step's. The rate includes the wait for a molecule, so it can't exceed the collisions, and methods that all reach that limit may still differ on the barrier. Tunnelling, other conformers and a weakly bound molecule's free gliding are left out, so the spread isn't the whole error. These are single steps on an ideal face, and not rates of growth.", "celsius": [150, 250, 350, 450], "gas_pressure_Pa": 10, "log10_collisions_with_a_site_per_second": [4.3, 4.2, 4.2, 4.2], "the_whole_molecule": {"vibrations": "calculated", "entropy_of_adsorption_J_per_mol_K_at_250_C_and_1_bar": -221, "desorption": {"log10_prefactor_per_second_at_250_C": 19.6, "arrhenius_activation_energy_eV_at_250_C": {"r²SCAN+rVV10": 1.07, "rev-vdW-DF2": 1.02, "optB88-vdW": 1.37, "HSE06-D3(BJ)": 1.16, "ωB97M-V": 1.07}, "log10_rate_constant_per_second": {"r²SCAN+rVV10": [6.8, 9.2, 10.9, 12.0], "rev-vdW-DF2": [7.4, 9.7, 11.3, 12.4], "optB88-vdW": [3.2, 6.4, 8.5, 10.0], "HSE06-D3(BJ)": [5.7, 8.4, 10.2, 11.4], "ωB97M-V": [6.8, 9.3, 10.9, 12.1], "spread": [4.2, 3.3, 2.8, 2.4]}}, "log10_share_of_sites_taken_if_it_did_not_react": {"r²SCAN+rVV10": [-2.5, -5.0, -6.7, -7.9], "rev-vdW-DF2": [-3.1, -5.5, -7.1, -8.2], "optB88-vdW": [0.0, -2.1, -4.3, -5.8], "HSE06-D3(BJ)": [-1.5, -4.1, -6.0, -7.3], "ωB97M-V": [-2.5, -5.0, -6.7, -7.9], "spread": [3.1, 3.4, 2.8, 2.4]}}, "reactions": [{"equation": "O–H* + SiH₂(NEt₂)₂ → O–SiH₂(NEt₂)* + HNEt₂", "note": "An approximate top stands in for its transition state, so its rate is rough.", "vibrations": "calculated", "over_its_transition_state_from_the_bound_molecule": {"log10_prefactor_per_second_at_250_C": 11.1, "arrhenius_activation_energy_eV_at_250_C": {"r²SCAN+rVV10": 0.2, "rev-vdW-DF2": 0.21, "optB88-vdW": 0.28, "HSE06-D3(BJ)": 0.31, "ωB97M-V": 0.23}, "log10_rate_constant_per_second": {"r²SCAN+rVV10": [8.7, 9.2, 9.5, 9.7], "rev-vdW-DF2": [8.6, 9.1, 9.4, 9.7], "optB88-vdW": [7.8, 8.4, 8.8, 9.1], "HSE06-D3(BJ)": [7.5, 8.2, 8.7, 9.0], "ωB97M-V": [8.4, 8.9, 9.3, 9.5], "spread": [1.2, 1.0, 0.8, 0.7]}}, "log10_reverse_rate_constant_per_second": {"r²SCAN+rVV10": [5.7, 6.5, 7.0, 7.4], "rev-vdW-DF2": [6.3, 7.0, 7.4, 7.7], "optB88-vdW": [4.9, 5.9, 6.5, 6.9], "HSE06-D3(BJ)": [4.2, 5.3, 6.0, 6.5], "ωB97M-V": [4.2, 5.3, 6.0, 6.5], "spread": [2.1, 1.7, 1.4, 1.2]}, "desorption_of_its_by_product": {"log10_rate_constant_per_second": {"r²SCAN+rVV10": [12.7, "at once", "at once", "at once"], "rev-vdW-DF2": ["at once", "at once", "at once", "at once"], "optB88-vdW": [9.9, 11.2, 12.1, 12.7], "HSE06-D3(BJ)": [11.7, 12.6, "at once", "at once"], "ωB97M-V": [11.5, 12.5, "at once", "at once"]}}, "log10_chance_that_a_colliding_molecule_reacts_before_it_leaves": {"r²SCAN+rVV10": [0.0, -0.3, -1.4, -2.3], "rev-vdW-DF2": [0.0, -0.7, -1.9, -2.8], "optB88-vdW": [0.0, 0.0, -0.2, -0.9], "HSE06-D3(BJ)": [0.0, -0.4, -1.5, -2.5], "ωB97M-V": [0.0, -0.5, -1.6, -2.6], "spread": [0.0, 0.7, 1.7, 1.9]}, "log10_rate_per_site_per_second_if_it_were_the_only_reaction": {"r²SCAN+rVV10": [4.3, 3.9, 2.8, 1.8], "rev-vdW-DF2": [4.3, 3.5, 2.3, 1.4], "optB88-vdW": [4.3, 4.2, 4.0, 3.3], "HSE06-D3(BJ)": [4.3, 3.8, 2.7, 1.7], "ωB97M-V": [4.3, 3.7, 2.6, 1.6], "spread": [0.0, 0.7, 1.7, 1.9]}}, {"equation": "O–H* + SiH₂(NEt₂)₂ → O–SiH(NEt₂)₂* + H₂", "vibrations": "calculated and estimated", "over_its_transition_state_from_the_bound_molecule": {"log10_prefactor_per_second_at_250_C": 11.5, "log10_rate_constant_per_second": {"r²SCAN+rVV10": [-4.8, -1.7, 0.4, 1.9], "rev-vdW-DF2": [-4.7, -1.6, 0.5, 2.0], "optB88-vdW": [-5.6, -2.4, -0.2, 1.4], "HSE06-D3(BJ)": [-5.5, -2.2, 0.0, 1.5], "ωB97M-V": [-6.4, -3.0, -0.7, 1.0], "spread": [1.7, 1.4, 1.2, 1.0]}}, "log10_rate_per_site_per_second_if_it_were_the_only_reaction": {"r²SCAN+rVV10": [-7.3, -6.7, -6.3, -6.0], "rev-vdW-DF2": [-7.8, -7.1, -6.6, -6.3], "optB88-vdW": [-5.7, -4.5, -4.4, -4.4], "HSE06-D3(BJ)": [-6.9, -6.4, -6.0, -5.7], "ωB97M-V": [-8.9, -8.0, -7.4, -6.9], "spread": [3.2, 3.5, 3.0, 2.5]}}]}, "run_times": ["placing of the adsorbate's starts, by geometry alone: 6 s on 4 vCPUs (AMD EPYC).", "relaxations with a learned potential, and not DFT, 2 runs (134 atoms): 2 to 63 s each on one shared H100.", "anneals by molecular dynamics, and relaxations with a learned potential, and not DFT, 3 runs (118 to 134 atoms): 35 to 53 s each on one shared H100.", "search for poses with the learned potential PET-MAD-S 1.6.0 and D3 (134 atoms): 1,284 s on 16 vCPUs (Intel Xeon).", "r²SCAN+rVV10 relaxation, with the learned potential PET-MAD choosing the steps, 17 runs (101 to 134 atoms): 36 to 85 s each on 16 vCPUs (AMD EPYC, Intel Xeon).", "r²SCAN+rVV10 single point, with a search for lower electronic states, 22 runs (101 to 134 atoms): 46 to 92 s each on 16 vCPUs (AMD EPYC, Intel Xeon).", "r²SCAN+rVV10 relaxation of a molecule in the DFT code, with the learned potential PET-MAD choosing the steps (33 atoms): 41 s on 16 vCPUs (AMD EPYC).", "r²SCAN+rVV10 single point of a molecule in the DFT code, with a search for lower electronic states (33 atoms): 32 s on 16 vCPUs (AMD EPYC).", "search for the step's paths with the learned potential PET-MAD and D3(BJ), 2 runs (134 atoms): 3,515 to 4,076 s each on 16 vCPUs (AMD EPYC, Intel Xeon).", "first guesses at the step's saddles with the learned potential PET-MAD and D3(BJ), 2 runs (134 atoms): 465 to 568 s each on 16 vCPUs (AMD EPYC).", "searches for saddles and their ends with a learned potential, and not DFT, 6 runs (134 atoms): 39 to 310 s each on one shared H100.", "turning groups about their bonds, with no energies, 2 runs: 2 to 3 s each on 4 vCPUs (AMD EPYC).", "checks of the proposed structures with the learned potential PET-MAD and D3(BJ), 2 runs (134 atoms): 303 to 377 s each on 8 vCPUs (AMD EPYC).", "r²SCAN+rVV10 search for saddles and their ends in the DFT code, with the learned potential PET-MAD choosing the steps, 2 runs (134 atoms): 1,324 to 3,395 s each on 16 vCPUs (AMD EPYC, Intel Xeon).", "r²SCAN+rVV10 relaxation of a molecule in the DFT code, with the learned potential PET-MAD choosing the steps, 2 runs (2 to 16 atoms): 20 to 35 s each on 8 vCPUs (AMD EPYC).", "r²SCAN+rVV10 single point of a molecule in the DFT code, with a search for lower electronic states, 2 runs (2 to 16 atoms): 21 to 29 s each on 8 vCPUs (AMD EPYC).", "rev-vdW-DF2 single point of a molecule in the DFT code, with a search for lower electronic states (33 atoms): 23 s on 16 vCPUs (AMD EPYC).", "optB88-vdW single point of a molecule in the DFT code, with a search for lower electronic states (33 atoms): 20 s on 16 vCPUs (AMD EPYC).", "HSE06-D3(BJ) single point of a molecule in the DFT code, with a search for lower electronic states (33 atoms): 12 s on one H200.", "ωB97M-V single point of a molecule in the DFT code, with a search for lower electronic states (33 atoms): 21 s on one H200.", "rev-vdW-DF2 single point of a molecule in the DFT code, with a search for lower electronic states, 2 runs (2 to 16 atoms): 14 to 32 s each on 8 vCPUs (AMD EPYC).", "optB88-vdW single point of a molecule in the DFT code, with a search for lower electronic states, 2 runs (2 to 16 atoms): 14 to 23 s each on 8 vCPUs (AMD EPYC).", "HSE06-D3(BJ) single point of a molecule in the DFT code, with a search for lower electronic states, 2 runs (2 to 16 atoms): 13 to 27 s each on 8 vCPUs (AMD EPYC).", "ωB97M-V single point of a molecule in the DFT code, with a search for lower electronic states, 2 runs (2 to 16 atoms): 35 to 58 s each on 8 vCPUs (AMD EPYC).", "rev-vdW-DF2 single point, with a search for lower electronic states, 6 runs (101 to 134 atoms): 28 to 96 s each on 16 vCPUs (AMD EPYC, Intel Xeon).", "optB88-vdW single point, with a search for lower electronic states, 6 runs (101 to 134 atoms): 29 to 62 s each on 16 vCPUs (AMD EPYC, Intel Xeon).", "HSE06-D3(BJ) single point, with a search for lower electronic states, 4 runs (101 to 134 atoms): 13 to 18 s each on one H200.", "ωB97M-V single point, with a search for lower electronic states, 4 runs (101 to 134 atoms): 28 to 35 s each on one H200.", "rev-vdW-DF2 single points on 6 structures in the DFT code, with a search for lower electronic states (134 atoms): 234 s on 16 vCPUs (AMD EPYC).", "optB88-vdW single points on 6 structures in the DFT code, with a search for lower electronic states (134 atoms): 236 s on 16 vCPUs (AMD EPYC).", "HSE06-D3(BJ) single points on 6 structures in the DFT code, with a search for lower electronic states (134 atoms): 81 s on one H200.", "ωB97M-V single points on 6 structures in the DFT code, with a search for lower electronic states (134 atoms): 170 s on one H200.", "rev-vdW-DF2 single points on 4 structures in the DFT code, with a search for lower electronic states (134 atoms): 150 s on 16 vCPUs (AMD EPYC).", "optB88-vdW single points on 4 structures in the DFT code, with a search for lower electronic states (134 atoms): 162 s on 16 vCPUs (AMD EPYC).", "HSE06-D3(BJ) single points on 4 structures in the DFT code, with a search for lower electronic states (134 atoms): 64 s on one H200.", "ωB97M-V single points on 4 structures in the DFT code, with a search for lower electronic states (134 atoms): 113 s on one H200.", "r²SCAN+rVV10 force constants by finite differences in the DFT code, 18 runs (33 to 134 atoms): 61 to 1,531 s each on 16 vCPUs (AMD EPYC, Intel Xeon).", "r²SCAN+rVV10 force constants by finite differences in the DFT code (16 atoms): 603 s on 8 vCPUs (AMD EPYC).", "HSE06-D3(BJ) single point, with a search for lower electronic states, 2 runs (118 to 134 atoms): 252 to 266 s each on 16 vCPUs (Intel Xeon).", "ωB97M-V single point, with a search for lower electronic states, 2 runs (118 to 134 atoms): 494 to 594 s each on 16 vCPUs (AMD EPYC, Intel Xeon)."]}